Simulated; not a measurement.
{"formula": "Cu3PSe4", "space_group": "I-42m", "property": "lattice thermal conductivity", "of": {"temperature_K": 300}, "method": {"name": "the phonons' Boltzmann equation with three-phonon, four-phonon and isotope scattering, and wave-like tunnelling between branches, on forces from r²SCAN", "program": "The DFT code, phono3py 4.13 and FourPhonon 1.3, with our own scripts for the force constants", "known_error": "In our test of r²SCAN near 300 K on 44 crystals that are bonded in three dimensions, it lay typically 13% above single crystals' measured values and 50% above polycrystals', and one in ten was off by a factor of 2."}, "notes": ["The crystal is taken as perfectly ordered, and any mixing of its elements on one kind of site, as in a solid solution, would usually lower the conductivity, and greatly if their masses differ widely.", "The conductivity is a mean over directions, for the perfect lattice as it is at 0 K, whether or not that survives to this temperature.", "The force constants were fitted to the forces in 140 randomly displaced supercells, without the long-range forces of Born charges, for which the crystal's gap in r²SCAN is too narrow.", "The strongest bonds set the cubic forces' share, which says little of a loosely held atom.", "The carriers' medians are weighted by the heat that each mode carries, and that of the free path needn't be the product of the other two. These medians follow whichever modes still carry the heat, so more scattering can raise them.", "Branches are counted from the lowest at each wavevector.", "The phonons' mesh has 1,210 wavevectors, and a listed mode's share of the heat is that of all its equivalent wavevectors together. The modes nearest Γ also stand for the longer waves that the mesh misses, so their shares, and those of the lowest frequencies, depend on the mesh. The four-phonon rates are sampled at random, so the lifetime and share of a mode that is scattered mostly that way can be far off.", "Tunnelling between branches is in the conductivity, and is left out of the shares of the heat and of the medians.", "The grains' walls are taken to scatter every phonon. The values by axis within one grain have the bulk crystal's tunnelling.", "An element's sites are numbered in the order in which the structure lists them.", "Wavevectors q are in the reciprocal axes of the conventional cell.", "The remaining notes are on the crystal's structure and ground state.", "r²SCAN puts Cu's and Ag's filled d levels too high, so such a compound's gap is typically 0.6 to 1.1 eV too narrow, and can close."], "values": {"conductivity_W_per_m_K": 3.3, "conductivity_by_axis_W_per_m_K": {"a": 3.4, "b": 3.4, "c": 3.3}, "isotopically_pure_conductivity_W_per_m_K": 3.4, "conductivity_in_100_nm_grains_W_per_m_K": 1.7, "conductivity_by_axis_within_one_100_nm_grain_W_per_m_K": {"a": 1.7, "b": 1.7, "c": 1.6}, "frequency_below_which_heat_is_carried_in_100_nm_grains_cm-1": {"50%": 41, "90%": 92}, "percent_of_heat_by_the_lowest_three_branches_in_100_nm_grains": 73, "lattice_thermal_diffusivity_mm2_per_s": 1.8, "isochoric_heat_capacity_MJ_per_m3_K": 1.9, "heat_carriers": {"median_free_path_nm": 110, "median_speed_km_per_s": 2.5, "median_lifetime_ps": 39, "percent_of_heat_capacity_that_carries_half_the_heat": 0.27}, "frequency_below_which_heat_is_carried_cm-1": {"50%": 28, "90%": 73}, "percent_of_heat_by_frequency_cm-1": {"0 to 20": 20, "20 to 30": 35, "30 to 40": 16, "40 to 50": 10, "50 to 60": 4, "60 to 70": 3, "70 to 80": 4, "80 to 90": 2, "90 to 100": 1, "over 100": 4}, "percent_of_heat_by_branch": {"1": 30, "2": 28, "3": 28, "4": 0, "5": 3, "6": 5, "7 to 24": 6}, "modes_that_carry_the_most_heat": [{"branch": 3, "at": "q = (1/11, 0, 0)", "equivalent_wavevectors": 4, "frequency_cm-1": 23, "speed_km_per_s": 4.2, "lifetime_ps": 150, "percent_of_heat": 11.9}, {"branch": 3, "at": "q = (0, 0, 1/5)", "equivalent_wavevectors": 2, "frequency_cm-1": 26, "speed_km_per_s": 4.1, "lifetime_ps": 120, "percent_of_heat": 5.5}, {"branch": 2, "at": "q = (1/11, 0, 0)", "equivalent_wavevectors": 4, "frequency_cm-1": 15, "speed_km_per_s": 2.7, "lifetime_ps": 150, "percent_of_heat": 5.0}, {"branch": 3, "at": "q = (1/11, 0, 1/5)", "equivalent_wavevectors": 8, "frequency_cm-1": 38, "speed_km_per_s": 4.3, "lifetime_ps": 27, "percent_of_heat": 4.2}, {"branch": 1, "at": "q = (1/11, 0, 1/5)", "equivalent_wavevectors": 8, "frequency_cm-1": 15, "speed_km_per_s": 1.8, "lifetime_ps": 140, "percent_of_heat": 3.6}, {"branch": 2, "at": "q = (1/11, 1/11, 0)", "equivalent_wavevectors": 4, "frequency_cm-1": 21, "speed_km_per_s": 2.6, "lifetime_ps": 100, "percent_of_heat": 2.9}, {"branch": 2, "at": "q = (1/11, 0, 1/5)", "equivalent_wavevectors": 8, "frequency_cm-1": 22, "speed_km_per_s": 2.5, "lifetime_ps": 53, "percent_of_heat": 2.8}, {"branch": 1, "at": "q = (1/11, 0, 0)", "equivalent_wavevectors": 4, "frequency_cm-1": 15, "speed_km_per_s": 2.5, "lifetime_ps": 84, "percent_of_heat": 2.5}], "heat_capacity_weighted_anharmonic_linewidth_percent_of_frequency": 3.9, "cubic_forces_at_classical_thermal_displacements_percent_of_harmonic": 24, "four_phonon_percent_of_heat_carrying_phonons_scattering": 17, "tunnelling_percent_of_conductivity": 4}, "structure": {"cell": {"a": 5.497, "c": 10.826}, "sites": [["Cu", "2a", 0, 0, 0], ["Cu", "4d", 0, 0.5, 0.25], ["P", "2b", 0, 0, 0.5], ["Se", "8i", 0.239, 0.239, 0.3767]], "relaxed_in": "r²SCAN", "starting_structure": "a calculated one from the Open Quantum Materials Database"}, "ground_state": {"method": "r²SCAN", "program": "dft", "energy_above_hull_meV_per_atom": 0, "magnetic_order": "none"}, "notes_on_the_results": {"notes": ["The conductivity would be 22% higher without four-phonon scattering, and unchanged in the relaxation-time approximation.", "Our own correction for the longest sound waves, which phono3py's mesh samples poorly, gives 19% of the conductivity.", "Tunnelling isn't calculated again for the mean values without four-phonon scattering, with one isotope of each element and in grains, but is held at 0.12 W/(m K).", "By the fitted force constants, the lowest optical mode at Γ is 55 cm⁻¹, moving the atoms mostly perpendicular to c, with 61% of its kinetic energy on Cu (32% on Cu1 and 29% on Cu2) and 39% on Se; and the lowest mode of the waves that double the cell, at q = (1/2, 1/2, 0), is 47 cm⁻¹, moving the atoms mostly perpendicular to c, with 55% of its kinetic energy on Cu (55% on Cu2) and 45% on Se.", "A separate calculation of its harmonic spectrum, by frozen waves, found no imaginary mode at its own wavevectors."]}, "run_times": {"this_property": ["Drawing of randomly displaced supercells: 1 s on 4 vCPUs (AMD EPYC).", "r²SCAN single point, 144 runs: from 15 s (24 atoms, 32 k-points) to 77 s (40 atoms, 72 k-points) on 16 vCPUs, summing to 77 min.", "phono3py and FourPhonon, phonon Boltzmann transport with three-phonon scattering and randomly sampled four-phonon processes, after a fit of force constants to given forces (8 atoms, 1,210 three-phonon q-points): 3.2 min on 16 vCPUs (AMD EPYC).", "Together these used 22 vCPU-hours."]}}